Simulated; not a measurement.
{"formula": "LaFe2Ge2", "space_group": "I4/mmm", "property": "surface energy and work function", "of": {"face": "(1 0 3)", "termination": "Fe, with Ge at 0.31 Å beneath it as cut"}, "method": {"name": "r²SCAN on a slab", "program": "dft", "known_error": "In our r²SCAN tests on four faces of Fe and Ni, work functions were 0.25 to 1.0 eV too low, and Fe's mean surface energy matched measurement; other magnets' are untested."}, "notes": ["The slab was started in the crystal's magnetic order, and no other was tried at the face.", "The surface stress is rough: in our test on one face of a metal, it went from 0.8 to 1.9 N/m with the mesh and the thickness.", "The moments are sizes, for each element's outermost atoms, however deep those lie. Each is within a sphere whose radius is about 0.4 of its atom's shortest bond, so a change in that bond at the face changes the value by that alone.", "The slab is bare and stoichiometric. A learned potential (PET-OMat) chose its cut and starting positions, from which r²SCAN relaxed it. A reconstruction may have been missed, and no other thickness was tried.", "The remaining notes are on the crystal's structure and ground state.", "r²SCAN puts the magnetic metals Cr, Fe and Co too low in energy beside many of their compounds, so one that has been made can seem unstable, most of all where that element is among its competing phases.", "r²SCAN can give a metal moments that are too large, or that the real one lacks, and can choose the wrong order."], "values": {"surface_energy_J_per_m2": 1.07, "work_function_eV": 3.8, "tensile_surface_stress_averaged_over_directions_N_per_m": 1.0, "outer_atoms_move_out_from_slab_middle_A": {"Fe": -0.56}, "moment_within_spheres_of_topmost_atoms_μB": {"Fe": 2.78}, "their_moment_within_spheres_in_the_crystal_μB": {"Fe": 2.86}}, "structure": {"cell": {"a": 4.085, "c": 10.976}, "sites": [["La", "2a", 0, 0, 0], ["Fe", "4d", 0, 0.5, 0.25], ["Ge", "4e", 0, 0, 0.3787]], "relaxed_in": "r²SCAN", "starting_structure": "a calculated one from the Materials Project", "slab": {"atoms": 20, "thickness_A": 10.9, "surface_cell": {"a": 4.09, "b": 8.48, "gamma": 103.9}}}, "ground_state": {"method": "r²SCAN", "program": "dft", "energy_above_hull_meV_per_atom": 43, "magnetic_order": "ferromagnetic"}, "notes_on_the_results": {"notes": ["The cut breaks 17.9 La–Fe (3.42 Å), 11.9 La–Ge (3.18 Å), 6.0 Fe–Fe (2.89 Å), 6.0 Fe–Ge (2.48 Å) and 3.0 Ge–Ge (2.66 Å) bonds per nm², for the two new faces together."]}, "run_times": {"this_property": ["The learned potential PET-OMat, first guess at the structure, which DFT may not use (5 atoms): 10 s on 4 vCPUs (AMD EPYC).", "The learned potential PET-OMat, screening and relaxations of candidate slabs, 3 runs (at most 96 atoms): from 25 s (1 face) to 1.8 min (13 faces) on 16 vCPUs (Intel Xeon), summing to 2.7 min.", "r²SCAN relaxation in a fixed cell, 5 runs (spin-polarised, cell with vacuum): from 23 s (15 atoms, 81 k-points, 5 steps) to 2.3 min (30 atoms, 30 k-points, 6 steps) on 16 vCPUs (AMD EPYC), summing to 6.8 min.", "r²SCAN single point, 10 runs (spin-polarised): from 23 s (5 atoms, 3,332 k-points) to 2.1 min (30 atoms, 100 k-points, cell with vacuum) on 16 vCPUs (AMD EPYC), summing to 11 min.", "Together these used 5.4 vCPU-hours.", "These runs were for 5 cuts of its faces together."]}}